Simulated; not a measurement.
{"formula": "LaPd2Sn", "space_group": "P6_3/mmc", "property": "Bader charges", "method": {"name": "r²SCAN, with Bader's analysis of the density", "program": "our DFT code", "known_error": "In our tests on over 100 crystals, our DFT code's and VASP's mean charges of an element differed by 0.01 e in the median, and by about 0.3 e at most, in perchlorates, where our DFT code's match a calculation with all the electrons."}, "notes": ["A Bader charge is not an oxidation state: in a salt it's usually smaller, and in an alloy it also counts how the atoms share the space.", "Our own script averages the atoms' charges, and gives any maximum of the density on a bond between two like atoms of a non-metal or metalloid to those atoms.", "Electrons between the atoms, as in an electride, count as an atom's unless the density has a maximum there.", "The values leave out spin–orbit coupling."], "caution": "The crystal's structure or ground state is in some doubt; see the notes after the results.", "values": {"mean_charges_e": {"La": 1.59, "Pd": -0.82, "Sn": 0.05}, "mean_basin_volumes_Å3": {"La": 21.8, "Pd": 21.7, "Sn": 23.9}}, "structure": {"cell": {"a": 4.65, "c": 9.502}, "sites": [["La", "2c", "1/3", "2/3", 0.25], ["Pd", "4f", "1/3", "2/3", 0.5712], ["Sn", "2a", 0, 0, 0]], "relaxed_in": "r²SCAN", "starting_structure": "a calculated one from the Alexandria database"}, "ground_state": {"method": "r²SCAN", "program": "our DFT code", "energy_above_hull_meV_per_atom": 28, "magnetic_order": "none"}, "notes_on_the_results": {"notes": ["The remaining notes are on the crystal's structure and ground state.", "The crystal lies 28 meV per atom above another structure of this formula, one from Alexandria in space group Pnma."]}, "run_times": {"this_property": ["Our DFT code, r²SCAN single point with Bader charges (8 atoms, 726 k-points): 14 s on 4 vCPUs (AMD EPYC)."]}}